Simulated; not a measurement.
{"material": "amorphous Ge₁₅Se₈₅", "nominal_atomic_percent": {"Ge": 15.0, "Se": 85.0}, "how_its_cells_were_made": "A learned potential (a NEP) cooled 6 melts of about 100 atoms (starting temperature 1200 K) at 0.7 K/ps, under 0.3 GPa, and another, PET-MAD, annealed them. VASP, in r²SCAN+rVV10 without spin, then relaxed each glass's atoms and volume at 0 K. The melts were cooled under a load, which was chosen to bring six trial glasses near their measured densities. So fast a quench leaves more disorder than a real glass has, and the composition may really crystallise or unmix.", "cell": "Number 6 of 6. One cell's values scatter about the glass's.", "atoms_in_the_cell": {"Ge": 15, "Se": 85}, "structure": {"method": "A learned potential's quench, last relaxed in r²SCAN+rVV10 by our DFT code.", "cubic_cell_side_angstrom": 14.483, "positions_angstrom": {"Ge": [[13.59, 11.34, 8.82], [4.08, 6.29, 13.66], [8.32, 7.5, 3.75], [2.71, 6.4, 1.92], [1.13, 9.18, 9.58], [1.3, 11.58, 0.55], [13.07, 12.33, 2.7], [5.76, 8.8, 5.78], [7.61, 1.5, 2.09], [8.64, 7.93, 0.33], [10.47, 13.99, 2.71], [7.88, 13.55, 11.72], [13.93, 5.01, 11.46], [3.04, 1.69, 3.57], [11.35, 7.52, 11.67]], "Se": [[10.87, 10.51, 6.84], [14.23, 9.76, 0.91], [4.82, 12.17, 14.35], [7.72, 3.33, 3.61], [10.26, 0.51, 7.58], [9.61, 1.63, 5.56], [8.84, 6.14, 1.89], [11.57, 4.35, 3.91], [8.98, 4.68, 9.37], [10.87, 8.74, 0.34], [5.51, 10.74, 4.4], [9.96, 14.26, 10.89], [7.06, 9.51, 1.13], [1.07, 3.99, 12.92], [11.01, 7.9, 9.34], [7.64, 8.97, 7.27], [5.01, 6.17, 1.38], [7.74, 12.22, 7.46], [5.73, 5.64, 7.74], [5.1, 7.98, 12.29], [0.39, 13.08, 7.81], [8.14, 13.9, 3.19], [10.88, 9.62, 12.66], [11.01, 1.67, 1.92], [3.18, 3.15, 8.72], [9.22, 1.9, 0.4], [12.21, 2.77, 13.44], [13.79, 10.13, 3.19], [3.31, 13.8, 13.63], [1.46, 0.65, 5.03], [6.67, 8.54, 9.42], [3.68, 8.37, 6.88], [3.52, 11.7, 5.27], [10.88, 13.42, 13.01], [8.35, 9.81, 3.08], [1.93, 6.96, 9.91], [0.02, 9.56, 7.5], [3.29, 10.21, 9.82], [8.76, 12.51, 13.66], [4.36, 14.43, 2.69], [4.2, 3.49, 4.67], [2.01, 8.03, 3.54], [2.73, 6.79, 5.44], [5.44, 1.38, 1.12], [6.42, 12.08, 10.57], [6.2, 2.42, 5.2], [9.95, 5.74, 12.47], [8.03, 7.1, 12.69], [0.48, 13.42, 1.78], [8.13, 0.06, 8.29], [0.92, 1.84, 12.02], [1.9, 2.7, 1.73], [11.02, 5.65, 8.69], [6.21, 0.75, 11.78], [11.11, 12.15, 1.36], [3.45, 10.91, 1.37], [4.24, 4.0, 12.93], [0.14, 0.54, 9.14], [1.9, 7.01, 14.24], [3.52, 9.78, 12.11], [12.03, 3.58, 11.25], [13.18, 2.08, 8.08], [5.01, 1.6, 8.33], [14.46, 3.42, 6.63], [6.49, 3.72, 13.74], [7.61, 4.24, 7.51], [1.62, 12.36, 12.76], [10.66, 3.68, 6.03], [6.16, 6.84, 4.48], [7.47, 2.75, 11.85], [4.66, 4.69, 9.64], [7.7, 10.05, 10.84], [14.11, 10.4, 10.98], [14.23, 2.24, 4.64], [12.12, 13.67, 4.41], [4.22, 13.94, 8.38], [4.32, 13.77, 5.95], [9.89, 7.25, 5.53], [1.39, 4.67, 2.9], [11.23, 11.52, 8.92], [13.53, 0.87, 13.22], [9.35, 12.05, 5.82], [11.91, 6.58, 4.52], [0.24, 5.49, 9.26], [13.49, 7.05, 12.55]]}}, "density": {"method": "The volume that VASP's r²SCAN+rVV10 gave after the learned potential's quench.", "known_error": "It was about 4% under the measured density in 32 chalcogenide glasses and films.", "g_per_cm3": 4.26}, "thermal_conductivity": {"method": "Calculated by the harmonic theory of Allen and Feldman, in r²SCAN+rVV10 without spin, by our plane-wave PAW DFT code. That relaxed the cell's atoms again at its volume, to 0.003 eV/Å, and found its force constants by perturbation theory, at 300 eV and Γ. They were interpolated to 4×4×4 wavevectors, with the long-ranged forces of the Born charges. A mode's diffusivity sums its couplings to the others by the heat flux, and we gave that sum's delta function a Gaussian's standard deviation of 0.37 meV, which is four spacings of the lower half of the modes. The modes have Bose–Einstein statistics, and the structure is frozen at every temperature. Anharmonicity, the long free paths of sound waves, any electrons' heat and a film's interfaces are left out.", "known_error": "It usually reads low, and it failed its check on changes. For about 35 chalcogenide glasses and films at room temperature, it gave a median of about 0.75 of the measured value, and 0.6 to 1.15 for eight in ten. Most bulk selenides read about 0.7, as did Ge₂Sb₂Te₅, the best-measured film, while one laboratory's films and two Te-rich glasses mostly read high. It followed the changes among bulk Ge–Ga–Se glasses, but among like tellurides it did worse than assuming none. Other temperatures are unchecked, and many such glasses soften or crystallise below 600 K.", "at_300_k_w_per_m_k": 0.131, "along_x_y_and_z_at_300_k_w_per_m_k": [0.121, 0.139, 0.134], "by_temperature_w_per_m_k": {"100 K": 0.12, "150 K": 0.126, "200 K": 0.129, "250 K": 0.13, "300 K": 0.131, "400 K": 0.132, "500 K": 0.133, "600 K": 0.133}}, "dielectric_response": {"method": "Perturbation theory in r²SCAN+rVV10 by our DFT code, on one shifted k-point, with the ions' part from the harmonic modes at Γ. One soft mode can dominate that part in a cell.", "known_error": "These weren't checked against measurements, and defect levels in a quenched cell's gap can inflate them. In 99 chalcogenide cells the electronic constant was a median 6% above that of a method in VASP, and the static one 9%.", "electronic_dielectric_constant": 6.96, "static_dielectric_constant": 8.72, "mean_born_charges_e": {"Ge": 2.39, "Se": -0.42}}, "run_times": ["r²SCAN+rVV10 relaxation, perturbation theory with a field and Allen–Feldman sums in our DFT code (100 atoms): 1,233 s on 16 vCPUs (AMD EPYC)."]}